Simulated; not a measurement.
{"formula": "Mn4Cr3Se8", "space_group": "R-3m", "property": "relaxed structure and formation energy", "method": {"name": "r²SCAN", "program": "dft", "known_error": "On magnetic metals in our tests, it missed measured formation enthalpies by 0.08 eV per atom and volumes by 2% on average. Its competing phases and elements may have used any of our builds. Put on one zero, their energies agreed within 0.13 meV per atom in nine of ten, but about one magnetic run in fifty ended in another state."}, "notes": ["A learned potential took the relaxation's first steps, and DFT finished it. No distortion of lower symmetry was looked for, except any that an order of spins or orbitals brings, so the crystal may be unstable against one.", "The hull is built from a list of measured and predicted phases of these elements, in the same method. Most of those were relaxed by a learned potential and then loosely by DFT, which in a few left the potential's cell as it was.", "In our tests the cohesive energies of 22 transition metals missed by 0.4 eV per atom on average, and a compound carries its elements' errors in proportion.", "The states at the Fermi level are averaged over about 0.1 eV.", "A label such as Mn1 counts that element's sites, in the structure's order.", "Our list of phases has no other structure of this formula, so none was compared.", "Without a U, r²SCAN can turn an insulating sulfide or selenide with moments into a metal, as r²SCAN did GaV₄S₈ in our tests, though most such metals had no gap in HSE06 either.", "r²SCAN can give a metal moments that are too large, or that the real one lacks, and can choose the wrong order.", "r²SCAN puts the magnetic metals Cr, Fe and Co too low in energy beside many of their compounds, so this crystal's energy above the hull may be too high."], "caution": "Some of these results are doubtful; see the notes after them.", "values": {"formation_energy_eV_per_atom": -0.819, "energy_above_hull_meV_per_atom": 76, "cohesive_energy_eV_per_atom": 3.72, "band_gap_eV": 0.0, "states_at_fermi_level_per_eV_per_atom": 0.32, "unenhanced_sommerfeld_coefficient_mJ_per_K2_per_mol_of_atoms": 0.75, "density_g_per_cm3": 5.25, "volume_Å3_per_atom": 21.24, "magnetic_order": "ferrimagnetic", "kind_of_order_is_decided_in_this_method": false, "net_moment_μB_per_formula_unit": 9.95, "dimensions_of_bonding": 3, "is_polar": false, "nearest_neighbours_Å": {"Mn–Se": 2.45, "Cr–Se": 2.53}, "neighbours": {"Mn1": "6 Se at 2.71 Å [MnSe₆ octahedron, angles 84 to 96°]", "Mn2": "6 Se at 2.72 Å and 2 Mn at 2.75 Å [MnSe₆ octahedron]", "Mn3": "4 Se (1 at 2.45 and 3 at 2.55 Å) and 1 Mn at 2.75 Å [MnSe₄ tetrahedron, angles 99 to 119°]", "Cr": "6 Se (2 at 2.53 and 4 at 2.63 Å) [CrSe₆ octahedron, angles 86 to 94°]", "Se1": "1 Mn at 2.45 Å and 3 Cr at 2.53 Å", "Se2": "3 Mn (1 at 2.55, 1 at 2.71 and 1 at 2.72 Å) and 2 Cr at 2.63 Å"}, "shortest_distances_of_other_pairs_Å": {"Mn–Cr": 3.76, "Cr–Cr": 3.76}, "lowest_mixture_of_other_formulas": [{"formula": "MnCr2Se4", "space_group": "Fd-3m", "share_of_atoms": 0.622, "formation_energy_eV_per_atom": -0.9, "structure_is_by_analogy": true}, {"formula": "MnSe", "space_group": "F-43m", "share_of_atoms": 0.356, "formation_energy_eV_per_atom": -0.94, "structure_is_from": "the Materials Project"}, {"formula": "Cr", "share_of_atoms": 0.022}], "energy_above_that_mixture_meV_per_atom": 76}, "structure": {"cell": {"a": 7.516, "c": 19.537}, "sites": [["Mn", "3a", 0, 0, 0], ["Mn", "3b", 0, 0, 0.5], ["Mn", "6c", 0, 0, 0.3591], ["Cr", "9d", 0.5, 0, 0.5], ["Se", "6c", 0, 0, 0.2334], ["Se", "18h", 0.1611, 0.8389, 0.0881]], "relaxed_in": "r²SCAN", "before_relaxation": {"source": "a calculated one from the Alexandria database", "space_group": "R-3m", "cell": {"a": 7.532, "c": 19.285}, "sites": [["Mn", "3a", 0, 0, 0], ["Mn", "3b", 0, 0, 0.5], ["Mn", "6c", 0, 0, 0.3623], ["Cr", "9d", 0.5, 0, 0.5], ["Se", "6c", 0, 0, 0.2346], ["Se", "18h", 0.1591, 0.8409, 0.0893]]}}, "notes_on_the_results": {"notes": ["Through its 6 Se, Mn1 shares edges with 6 Cr, and corners with 12 Mn (Mn–Se–Mn 112 to 175°). Through its 6 Se, Mn2 shares faces with 2 Mn, edges with 6 Cr, and corners with 6 Mn (Mn–Se–Mn 175°). Through its 4 Se, Mn3 shares a face with 1 Mn, and corners with 3 Mn (Mn–Se–Mn 112°) and 9 Cr. Through its 6 Se, Cr shares edges with 4 Mn and 4 Cr, and corners with 6 Mn.", "The formation energy is relative to antiferromagnetic δ-Mn (lower in r²SCAN than its usual form), antiferromagnetic bcc Cr and trigonal Se.", "The MnSe in the mixture lies 40 meV per atom below its usual form, which is in space group Fm-3m (COD 1541251).", "The magnetic order is undecided, since the lowest states are too close to rank with confidence.", "The Mn ions lie on a symmetry axis and, by a rough count from the net moment, may have their d level partly filled, and no run started from a Jahn–Teller distortion that alternates from ion to ion. So r²SCAN could have missed a gap that needs such a distortion, or an order of the orbitals or charges."]}, "run_times": {"relaxation_and_ground_state": ["The learned potential PET-OMat, first guess at the structure, which DFT may not use (15 atoms): 6 s on 4 vCPUs (AMD EPYC).", "r²SCAN single point, 14 runs (15 atoms, spin-polarised): from 28 s (3×3×3 k-mesh) to 97 s (5×5×5 k-mesh, light settings) on 4 vCPUs (Intel Xeon), summing to 15 min.", "r²SCAN single point, 18 runs (spin-polarised): from 21 s (15 atoms, 5×5×5 k-mesh, light settings) to 97 s (30 atoms, 200 k-points) on 16 vCPUs (Intel Xeon), summing to 11 min.", "r²SCAN relaxation, 6 runs (spin-polarised): from 22 s to 1.9 min (both of those: 15 atoms, 5×5×5 k-mesh, 5 steps) on 16 vCPUs (Intel Xeon), summing to 5.1 min.", "r²SCAN single point with band energies, 3 runs (15 atoms, 400 k-points, spin-polarised): from 35 s (bands at 3 k-points) to 72 s (bands at 19 k-points) on 16 vCPUs (Intel Xeon), summing to 2.5 min.", "Together these used 6.0 vCPU-hours."]}}